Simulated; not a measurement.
{"formula": "GaVO4", "space_group": "Cmcm", "property": "electronic permittivity and Born charges", "method": {"name": "HSE06 perturbation theory, with the ions held, on the structure from r²SCAN", "program": "dft", "known_error": "In our tests of HSE06 on 19 crystals without moments, the electronic permittivity was typically 2% from the measured one, and at worst 35% too low."}, "notes": ["The indices and the reflectance, at normal incidence, hold well below the gap and above the vibrations, and the polarisability is by Clausius and Mossotti's relation. A single permittivity is a mean over directions, and the single index and the reflectance follow from the mean electronic permittivity. The principal indices are listed lowest first, and the birefringence is their spread.", "Tensors have x along a and y in the plane of a and b, and a Born tensor is that of the atom at its site's listed position, with a row for each direction of the field. An element's sites are numbered in the structure's order.", "The structure's stability wasn't tested in HSE06.", "The remaining notes are on the crystal's structure and ground state.", "In our tests on thirteen oxides of pentavalent V, the gap in r²SCAN was from 13% narrower than the measured one to 30% wider, and more often wider."], "values": {"electronic_permittivity": 3.92, "refractive_index": 1.98, "principal_refractive_indices": [1.949, 1.975, 2.017], "birefringence": 0.069, "reflectance_below_the_gap": 0.108, "electronic_polarisability_Å3_per_formula_unit": 8.1, "electronic_permittivity_tensor": [[4.07, 0, 0], [0, 3.9, 0], [0, 0, 3.8]], "born_charges_e": [{"site": "Ga", "mean": 3.87, "tensor": [[4.12, 0, 0], [0, 3.96, -1.29], [0, 1.13, 3.54]]}, {"site": "V", "mean": 3.93, "tensor": [[4.28, 0, 0], [0, 3.86, 0], [0, 0, 3.65]]}, {"site": "O1", "mean": -1.66, "tensor": [[-0.81, 0, 0], [0, -2.2, -0.94], [0, -1.41, -1.99]]}, {"site": "O2", "mean": -2.24, "tensor": [[-3.39, 1.18, 0], [1.22, -1.71, 0], [0, 0, -1.61]]}]}, "structure": {"cell": {"a": 5.577, "b": 8.191, "c": 6.017}, "sites": [["Ga", "4a", 0, 0, 0], ["V", "4c", 0, 0.358, 0.25], ["O", "8f", 0, 0.238, 0.0297], ["O", "8g", 0.2337, 0.9794, 0.25]], "relaxed_in": "r²SCAN", "starting_structure": "a calculated one from the Alexandria database"}, "ground_state": {"method": "r²SCAN", "program": "dft", "energy_above_hull_meV_per_atom": 0, "magnetic_order": "none"}, "run_times": {"this_property": ["HSE06 single point (12 atoms, 3×3×3 k-mesh): 11 s on 16 vCPUs (AMD EPYC).", "HSE06 DFPT permittivity and Born charges with their ground state (12 atoms, 3×3×3 k-mesh): 97 s on 16 vCPUs (AMD EPYC).", "Together these used 29 vCPU-minutes."]}}